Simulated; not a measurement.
{"formula": "AlTi7N8", "space_group": "Fm-3m", "property": "dilute substitutional solute", "of": {"solute": "Cu"}, "method": {"name": "r²SCAN supercell, relaxed in a fixed cell and corrected for its strain", "program": "dft", "known_error": "In pure non-magnetic metals, plain r²SCAN missed 22 measured heats of solution by 0.13 eV on average and up to 0.5, 32 changes of volume by 0.6 Å³ and up to 3.8, with transition metals' the worst, and 18 bindings with a vacancy by 0.07 eV and up to 0.2, and all three heats at saturation were 0.3 to 0.7 eV too high; no compound was checked."}, "notes": ["One atom of Cu took the place of one of Al or Ti or N in a supercell of 96 atoms that repeats every 10.3 Å, and the atoms were relaxed in the fixed cell. Each of five unlike sites was calculated.", "No site between the atoms was calculated. Each relaxation kept its starting symmetry, so a lower form with less would have been missed. Zero-point motion and the entropy of vibrations are left out.", "An element's sites are numbered in the order in which the structure lists them."], "structure": {"cell": {"a": 8.427}, "sites": [["Al", "4a", 0, 0, 0], ["Ti", "4b", 0.5, 0.5, 0.5], ["Ti", "24d", 0, 0.25, 0.25], ["N", "8c", 0.25, 0.25, 0.25], ["N", "24e", 0.2422, 0, 0]], "relaxed_in": "r²SCAN", "starting_structure": "an ordered model of a disordered alloy, made by putting other elements into a structure from the Materials Project or the Crystallography Open Database and relaxing it with the learned potential PET-OMat"}, "values": {"replaces": "Al", "heat_of_solution_from_its_element_eV": 0.59, "chemical_potential_of_the_replaced_atom_for_that_heat_from_its_element_eV": -2.23, "heat_of_solution_at_saturation_eV": 0.59, "change_of_volume_Å3_per_solute_atom": 2.5}, "ground_state": {"method": "r²SCAN", "program": "dft", "energy_above_hull_meV_per_atom": 72, "magnetic_order": "none"}, "notes_on_the_results": {"notes": ["Its heat of solution on Al is 0.59 eV, counted from fcc Cu (space group Fm-3m). That is for the growth of the host that favours the solute most, with a chemical potential, counted from the element at 0 K, of −2.23 eV for Al, in equilibrium with N₂ gas at 1000 K and 1 bar and solid TiN from the Materials Project. It would be 1.14 eV on Ti1, 1.71 eV on Ti2, 3.79 eV on N1 and 4.13 eV on N2, in the growth that favours each. So those differences aren't site preferences. In a growth in which the host is poorest in Al, the Cu prefers the site of Al to that of Ti1 by 0.55 eV. In a growth in which the host is poorest in Ti, the Cu prefers the site of Al to that of Ti1 by 0.55 eV. In a growth in which the host is poorest in N, the Cu prefers the site of Al to that of Ti1 by 0.55 eV. None of the compounds of Cu that were calculated would form first in that growth, so the heat at saturation is the same. The higher that is, the less dissolves. The host lies 72 meV per atom above its competing phases, which set the chemical potentials. Its own atoms' are on average that much higher, and one element's may be several times that, which would shift the heats.", "Relaxing moves the nearest atoms: 6 N by 0.15 Å outwards on average. By the cell's stress and the host's bulk modulus, each atom of Cu would swell the crystal by 2.5 Å³, or 27% of a mean atom's volume. The Cu has next to no moment."]}, "run_times": {"this_property": ["Choice of a supercell: 2 s on 16 vCPUs (AMD EPYC).", "r²SCAN single point, 3 runs (16 atoms, 1,152 k-points): 58 to 66 s each on 4 vCPUs (AMD EPYC), summing to 3.0 min.", "r²SCAN single point, 10 runs (96 atoms): from 73 s (3×3×3 k-mesh, spin-polarised) to 6.0 min (192 k-points) on 16 vCPUs (AMD EPYC), summing to 30 min.", "r²SCAN relaxation in a fixed cell, 10 runs (96 atoms, 3×3×3 k-mesh): from 43 s (5 steps) to 2.5 min (7 steps) on 16 vCPUs (AMD EPYC), summing to 15 min.", "Together these used 12 vCPU-hours.", "Its runs, timed or not, include those on the perfect crystal, but not any shared ones behind its elements' energies and its competing phases."]}}